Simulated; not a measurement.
{"formula": "Fe2Si", "space_group": "P-3m1", "property": "dilute substitutional solute", "of": {"solute": "Sb"}, "method": {"name": "r²SCAN supercell, relaxed in a fixed cell and corrected for its strain", "program": "dft", "known_error": "In pure non-magnetic metals, plain r²SCAN missed 22 measured heats of solution by 0.13 eV on average and up to 0.5, 32 changes of volume by 0.6 Å³ and up to 3.8, with transition metals' the worst, and 18 bindings with a vacancy by 0.07 eV and up to 0.2, and all three heats at saturation were 0.3 to 0.7 eV too high; no compound was checked; no magnet was checked in this functional."}, "notes": ["One atom of Sb took the place of one of Si or Fe in an antiferromagnetic supercell of 84 atoms that repeats every 10.3 Å, and the atoms were relaxed in the fixed cell. Each of four unlike sites was calculated.", "An element's sites are numbered in the order in which the structure lists them.", "The remaining notes are on the crystal's structure and ground state.", "r²SCAN puts the magnetic metals Cr, Fe and Co too low in energy beside many of their compounds, so one that has been made can seem unstable, most of all where that element is among its competing phases.", "r²SCAN can give a metal moments that are too large, or that the real one lacks, and can choose the wrong order."], "structure": {"cell": {"a": 3.898, "c": 4.813}, "sites": [["Fe", "1a", 0, 0, 0], ["Fe", "1b", 0, 0, 0.5], ["Fe", "2d", "1/3", "2/3", 0.1789], ["Si", "2d", "1/3", "2/3", 0.6797]], "relaxed_in": "r²SCAN", "starting_structure": "a calculated one from the Materials Project"}, "values": {"replaces": "Si", "heat_of_solution_from_its_element_eV": 2.34, "chemical_potential_of_the_replaced_atom_for_that_heat_from_its_element_eV": -0.39, "heat_of_solution_at_saturation_eV": 2.34, "change_of_volume_Å3_per_solute_atom": 9.9}, "ground_state": {"method": "r²SCAN", "program": "dft", "energy_above_hull_meV_per_atom": 28, "magnetic_order": "antiferromagnetic"}, "notes_on_the_results": {"notes": ["Its heat of solution on Si is 2.34 eV, counted from rhombohedral Sb (space group R-3m). By these energies the host lies above a mixture of other phases, and so can't grow in equilibrium. The conditions that those would set stand in for its growth, with a chemical potential, counted from the element at 0 K, of −0.39 eV for Si. The heat would be 2.90 eV on Fe1, 4.12 eV on Fe2 and 4.59 eV on Fe3. None of the compounds of Sb that were calculated would form first in that growth, so the heat at saturation is the same. The higher the heat at saturation, the less dissolves. The host lies 28 meV per atom above its competing phases of other formulas, and is taken as level with them for the chemical potentials, which is a convention: setting them by the host and some of those phases could move a heat by many times that much.", "With the Sb on Si, relaxing moves the nearest atoms: 11 Fe by 0.07 Å outwards on average. The Sb stays on the site, and as nearest neighbours has 11 Fe at 2.43 to 2.76 Å and 3 Si at 2.90 Å. By the cell's stress and the host's bulk modulus, each atom of Sb would swell the crystal by 9.9 Å³, or 94% of a mean atom's volume. For the fixed cell's strain, 0.05 eV has been taken off its energy there. For a large misfit, larger cells changed the heats by up to 0.2 eV in our three tests, and may change them by more. The Sb itself has next to no moment. The cell has a net moment of 0.13 μB.", "On Fe1 the Sb would change the volume by +7.6 Å³, and has 8 Fe at 2.44 Å and 6 Si at 2.82 Å. On Fe2 it would change the volume by +18.5 Å³, and has 8 Fe at 2.49 to 2.69 Å and 6 Si at 2.64 Å. On Fe3 it would change the volume by +17.5 Å³, and has 9 Fe at 2.51 to 2.79 Å and 5 Si at 2.62 to 2.70 Å.", "No site between the atoms was calculated. Each cell was relaxed again after the Sb had been pushed 0.3 Å off its place, so that no symmetry could hold it. That gained no more than 0.02 eV. A lower form may still have been missed. Zero-point motion and the entropy of vibrations are left out."]}, "run_times": {"this_property": ["Choice of a supercell: 2 s on 16 vCPUs (AMD EPYC).", "r²SCAN single point (12 atoms, 1,260 k-points, spin-polarised): 83 s on 16 vCPUs (AMD EPYC).", "r²SCAN single point, 3 runs (spin-polarised): from 97 s (12 atoms, 1,260 k-points) to 9.7 min (84 atoms, 180 k-points) on 16 vCPUs (AMD EPYC), summing to 13 min.", "r²SCAN single point, 3 runs (84 atoms, 180 k-points, spin-polarised): 6.6 to 19 min each on 32 vCPUs, summing to 36 min.", "r²SCAN relaxation in a fixed cell, 12 runs (84 atoms, 3×3×3 k-mesh, spin-polarised): from 2.5 min (4 steps) to 12 min (9 steps) on 16 vCPUs (AMD EPYC), summing to 76 min.", "Together these used 43 vCPU-hours.", "Its runs, timed or not, include those on the perfect crystal, but not any shared ones behind its elements' energies and its competing phases."]}}